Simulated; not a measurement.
{"formula": "C11H20AuClN4O", "space_group": "P-1", "property": "Mössbauer parameters", "of": {"nucleus": "197Au"}, "method": {"name": "r²SCAN+rVV10", "program": "dft", "known_error": "Those of linear gold(I) were 11 to 38% too small, and those of square-planar gold(III) up to 1.9 mm/s off, most of all where the measured one is near zero."}, "notes": ["Spin–orbit coupling is left out, which can move the gradients at and beside Au. In our tests it moved some heavy elements' by next to nothing, and Bi's in Bi₂Se₃ by over half.", "The line was fitted to shifts from −1.47 to +2.45 mm/s, so one outside that range may be further off.", "The remaining notes are on the crystal's structure and ground state.", "In a crystal of molecules, the gap in r²SCAN+rVV10 was typically 35 to 45% narrower than by G₀W₀ in our tests."], "structure": {"cell": {"a": 7.303, "b": 9.806, "c": 10.608, "alpha": 112.72, "beta": 90.05, "gamma": 98.42}, "sites": [["N", "2i", 0.1452, 0.2951, 0.1574], ["N", "2i", 0.2073, 0.168, 0.2727], ["N", "2i", 0.2857, 0.8291, 0.6617], ["N", "2i", 0.3412, 0.6999, 0.7762], ["H", "2i", -0.0115, 0.2614, 0.979], ["H", "2i", 0.0631, 0.4828, 0.3205], ["H", "2i", 0.0811, 0.4512, 0.0838], ["H", "2i", 0.1409, 0.3159, 0.4714], ["H", "2i", 0.1405, 0.9667, 0.3037], ["H", "2i", 0.1395, 0.9006, 0.5361], ["H", "2i", 0.1829, 0.0294, 0.7105], ["H", "2i", 0.2263, 0.3261, 0.9793], ["H", "2i", 0.2648, 0.5497, 0.8695], ["H", "2i", 0.3236, 0.1012, 0.4138], ["H", "2i", 0.3288, 0.6725, 0.461], ["H", "2i", 0.342, 0.7409, 0.9822], ["H", "2i", 0.3186, 0.2946, 0.6858], ["H", "2i", 0.3605, -0.0036, 0.239], ["H", "2i", 0.3219, 0.7136, 0.2152], ["H", "2i", 0.3648, 1.0053, 0.5973], ["H", "2i", 0.3973, 0.5032, 0.6109], ["H", "2i", 0.4624, 0.2042, 0.8238], ["H", "2i", 0.4765, 0.5983, 0.113], ["H", "2i", 0.5048, 0.6273, 0.8907], ["Au", "2i", 0.2546, 0.0015, 0.9681], ["C", "2i", 0.1123, 0.3767, 0.2914], ["C", "2i", 0.1083, 0.3361, 0.0431], ["C", "2i", 0.1515, 0.296, 0.3643], ["C", "2i", 0.203, 0.1654, 0.1442], ["C", "2i", 0.2404, 0.9483, 0.624], ["C", "2i", 0.2603, 0.0504, 0.3096], ["C", "2i", 0.2959, 0.834, 0.7908], ["C", "2i", 0.3245, 0.6951, 0.5685], ["C", "2i", 0.36, 0.6133, 0.6411], ["C", "2i", 0.3643, 0.6509, 0.8868], ["C", "2i", 0.4682, 0.7029, 0.2012], ["O", "2i", 0.4534, 0.2965, 0.6769], ["Cl", "2i", 0.04, 0.2953, 0.7038]], "relaxed_in": "r²SCAN+rVV10", "starting_structure": "a measured one from the Crystallography Open Database"}, "values": {"sites": {"Au": {"isomer_shift_mm_per_s": null, "quadrupole_splitting_mm_per_s": -10.65, "Vzz_1e21_V_per_m2": -100, "asymmetry": 0.12, "Vzz_axis": "towards a neighbouring C"}}}, "ground_state": {"method": "r²SCAN+rVV10", "program": "dft", "energy_above_hull_meV_per_atom": 187, "magnetic_order": "none"}, "notes_on_the_results": {"notes": ["The parameters are for atoms at rest. Velocities are for the γ ray of 77.3 keV. The splitting has the sign of eQVzz, for the ground level's tabulated quadrupole moment Q of +547 mb (Stone, IAEA, INDC(NDS)-0833, 2021).", "At Au the isomer shift comes out as +5.35 mm/s.", "By Löwdin's projections in the DFT code, Au's d orbitals hold 9.54 electrons, and dxy + dx²−y² − (dxz + dyz)/2 − dz² is +0.36, with z along the axis of Vzz. These counts move charge from anions to cations, so they compare only between sites with like neighbours, and to about 0.03 electron. A positive imbalance makes Vzz more positive, but uneven p orbitals, which aren't counted, often outweigh it.", "The isomer shift is against a source in Pt, from the density at the nucleus by a straight line that is fitted to the measured shifts of 12 sites. It misses those by nearly a fifth of their range, so the shift isn't given as a value."]}, "run_times": {"this_property": ["r²SCAN+rVV10 single point with electric field gradients (76 atoms, 60 k-points): 2.6 min on 4 vCPUs (Intel Xeon).", "r²SCAN+rVV10 single point (76 atoms, 60 k-points): 48 s on 16 vCPUs (AMD EPYC).", "Together these used 23 vCPU-minutes."]}}